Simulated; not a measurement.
{"property": "local vibrational modes of a defect", "host": "bulk hexagonal BN", "formula": "BN", "defect": "N on a site of B paired with O on a site of N", "symbol": "N_B–O_N", "charge": "0", "space_group_of_the_host": "P6_3/mmc", "series": ["Local modes of O on a site of N paired with another defect, in bulk hexagonal BN", "Local modes of N_B–O_N in bulk hexagonal BN, by charge", "Local modes of N_B–O_N(0) across hosts"], "method": "Every value is calculated by DFT, and not measured, in the plane-wave PAW program VASP 6.6.1, and is in the meta-GGA r²SCAN unless it's under another method's name. The cell has 96 sites, on the measured lattice (Wyckoff, Crystal Structures, volume 1, 1963), with one mean-value k-point, a cutoff of 500 eV and the PAW files B_GW, N_GW_new and O_GW_new. Each run began with a rough one in PBEsol. The form and spin that it starts from were the lowest at this charge in HSE06, in a search of many sites, shapes and spins in our DFT code, on an earlier build, in which this charge is stable for some Fermi levels. That leaves out states whose carrier spreads into the host's bands. Such a search misses a lower form in about 4% of cases. r²SCAN relaxed that start, and moved each light atom (O#2 and N#1) by ±0.02 Å along three axes. The other force constants began as the perfect supercell's in r²SCAN, with guessed springs for new bonds. Those that a local mode needs were then calculated, by further moves along it, until at least 95% of it lay along calculated moves. That analysis is by our own code. To compare methods, the screened hybrid HSE06 and the GGAs PBEsol and RPBE were each set to relax the defect in that cell, and to move one light atom there along its stiffest axis. All keep that one lattice. Each method's own would change its values. There is no dispersion term, spin–orbit coupling, temperature or zero-point expansion of the lattice.", "lab_check": "For modes of heavier atoms, r²SCAN passed a check against 45 measured lines in semiconductors, with none in an oxide. It found no mode for one. Its harmonic values of the rest were 2.0% off on average and 9% at worst, and its changes between defects in one host were 8% off, with the right sign in 269 of the 270 that were over 3%. HSE06 was about 2% off, and PBEsol and RPBE 3 to 4% too low. Over both H and heavier atoms, 45 isotope shifts were 4.6% off. Most of the measured lines were read in abstracts, reviews and tables, and no mode in a gap of the host's bands was among them.", "known_error": "In 95 defects in oxides, nitrides and other crystals with wide gaps, a cell of about twice this size changed local modes by 0.5% on average and 2.6% at most, but for one that relaxed otherwise. A 2×2×2 k-mesh changed those of about 120 defects by 0.2% on average and 3% at most. Harder PAW files at 950 eV changed 115 defects' modes by 0.5% on average and 7% at most. Moving every atom changed three defects' by at most 0.2%. A mode near a band's edge can count as local in one cell and not in another, and one can be missed if it's weakly localised, above all in a gap, or if it lies mostly on a displaced neighbour. Under 1,000 cm⁻¹ HSE06's values, which come from its forces, are now and then rough. ", "definitions": "A local mode here lies outside the perfect crystal's phonon bands (over 1% above their top, or in a gap and 2.5% clear of them), and has at least 30% of its kinetic energy on the light atoms and their neighbours. The defect's other atoms may have modes of their own, which are given apart, and only where they were calculated and lie over 2% above the bands. The point group is that of the atoms within about 3 Å of the defect, to 0.05 Å. Modes that it makes degenerate are given as one, at their mean, since the cell's shape and its k-points can split them, and can lower the point group too. Wavenumbers are harmonic unless they're called anharmonic, and are for each element's commonest isotope. Whether a mode shows in infrared absorption or Raman scattering isn't calculated. A light atom's force constants and own wavenumbers are with every other atom held, along its three principal axes, and aren't lines of a spectrum. Its quartiles are those of the wavenumbers among which its kinetic energy along that axis is shared once all atoms move. Inside the host's bands these are rough, since they rest mostly on the perfect crystal's force constants, and are no sharp lines. A small v is a vacancy.", "structure_in_r²SCAN": {"shape": "One N lies 0.68 Å from a 3-fold site of B, with 2 N at 1.41 Å. One O lies 0.69 Å from a 3-fold site of N, with 2 B at 1.38 Å. Those two atoms are 2.29 Å apart.", "point_group": "Cs", "atoms_Å": {"N#1": "0.000 0.000 0.000", "O#2": "1.657 -0.930 -1.280", "B#3": "1.512 -2.250 -0.907", "B#4": "2.736 -0.154 -0.905", "N#5": "-1.103 -0.730 -0.482", "N#6": "0.093 1.320 -0.481"}, "largest_force_left_eV/Å": 0.005}, "electrons_in_r²SCAN": {"net_spin_μB": 1, "moments_in_the_atoms'_spheres_μB": {"N#1": 0.57}, "least_gap_within_one_spin_at_the_k_point_eV": 3.48, "energies_of_other_net_spins_above_it_unrelaxed_eV": {"3 μB": 5.1}}, "top_of_the_host's_phonon_bands_in_r²SCAN": "1541 cm⁻¹, from the force constants of a perfect cell of 168 sites. Those lack the long-range field of the longest longitudinal optical waves, which may lie higher, or in a gap. Without that field a gap among the optical bands can also close, and a mode in it then isn't listed.", "local_modes": "In r²SCAN none was found about O#2 and N#1, whose motion is shared among the host's own modes, or only weakly localised.", "light_atoms_in_r²SCAN": [{"atom": "O#2", "neighbours_Å": {"B#3": 1.38, "B#4": 1.381}, "angle_between_them_°": 123, "principal_axes": [{"axis": "-0.50 -0.87 0.00", "force_constant_eV/Å²": 50.8, "own_wavenumber_cm⁻¹": 930, "quartiles_cm⁻¹": [530, 970, 1220]}, {"axis": "-0.82 0.47 -0.32", "force_constant_eV/Å²": 26.9, "own_wavenumber_cm⁻¹": 676, "quartiles_cm⁻¹": [390, 580, 820]}, {"axis": "-0.27 0.16 0.95", "force_constant_eV/Å²": 8.66, "own_wavenumber_cm⁻¹": 384, "quartiles_cm⁻¹": [190, 230, 480]}]}, {"atom": "N#1", "neighbours_Å": {"N#5": 1.408, "N#6": 1.408}, "angle_between_them_°": 115, "principal_axes": [{"axis": "0.74 -0.45 0.50", "force_constant_eV/Å²": 33.1, "own_wavenumber_cm⁻¹": 802, "quartiles_cm⁻¹": [500, 820, 980]}, {"axis": "-0.52 -0.86 -0.01", "force_constant_eV/Å²": 31.2, "own_wavenumber_cm⁻¹": 778, "quartiles_cm⁻¹": [480, 740, 950]}, {"axis": "-0.43 0.25 0.87", "force_constant_eV/Å²": 10.3, "own_wavenumber_cm⁻¹": 446, "quartiles_cm⁻¹": [300, 480, 500]}]}], "own_wavenumber_of_O#2_along_its_stiffest_axis": {"by_method_cm⁻¹": {"r²SCAN": 930, "HSE06": 949, "PBEsol": 917, "RPBE": 907}, "methods'_range_as_%_of_their_mean": 4.6}, "bonds_by_method_Å": {"mean from O#2 to B#3 and B#4": {"r²SCAN": 1.38, "HSE06": 1.375, "PBEsol": 1.384, "RPBE": 1.389}, "mean from N#1 to N#5 and N#6": {"r²SCAN": 1.408, "HSE06": 1.395, "PBEsol": 1.394, "RPBE": 1.408}}, "host_crystal": {"primitive_cell_Å": ["2.5040 0.0000 0.0000", "-1.2520 2.1685 0.0000", "0.0000 0.0000 6.6610"], "supercell_matrices": {"96 sites": [[3, 0, 1], [-3, 0, 1], [-2, -4, -1]]}}, "run_times": ["r²SCAN relaxation, force constants and local modes, in VASP, in the small cell (96 atoms): 1,442 s on 16 vCPUs (AMD EPYC).", "HSE06 relaxation and displacements, in VASP, in the small cell (96 atoms): 1,770 s on 32 vCPUs (AMD EPYC).", "PBEsol relaxation and displacements, in VASP, in the small cell (96 atoms): 612 s on 16 vCPUs (AMD EPYC).", "RPBE relaxation and displacements, in VASP, in the small cell (96 atoms): 836 s on 16 vCPUs (AMD EPYC).", "r²SCAN single point at another spin, in VASP, in the small cell (96 atoms): 154 s on 16 vCPUs (AMD EPYC)."]}